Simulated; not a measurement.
{"formula": "AcGaS3", "space_group": "C2/m", "property": "effective masses", "method": {"name": "r²SCAN+rVV10 without spin–orbit coupling or phonons, as the bare bands' conductivity masses, averaged over each edge's carriers at 300 K", "program": "The DFT code and BoltzTraP2 26.3.1", "known_error": "In our tests against HSE06 with spin–orbit coupling, r²SCAN's mean masses were 8% off for the electrons of 12 semiconductors and 13% off for the holes of nine, which were mostly too light."}, "notes": ["A carrier's mass is the harmonic mean over directions.", "The distance to the next band is the least at one k-point, among the states within 0.1 eV of the edge.", "Spin–orbit coupling on its heavy atoms can change the masses markedly.", "Coordinates of k are in the reciprocal axes of the conventional cell.", "The remaining notes are on the crystal's structure and ground state.", "The gap in r²SCAN+rVV10 is typically 20 to 30% too narrow, by our tests."], "caution": "Some of these results are doubtful; see the notes after them.", "structure": {"cell": {"a": 12.078, "b": 9.001, "c": 4.492, "beta": 90.76}, "sites": [["Ga", "4g", 0, 0.1782, 0], ["Ac", "4i", 0.2767, 0, 0.2516], ["S", "4i", 0.1018, 0, 0.7535], ["S", "8j", 0.1338, 0.2999, 0.2464]], "relaxed_in": "r²SCAN+rVV10", "starting_structure": "a calculated one from the Alexandria database"}, "values": {"electron_mass_mₑ": 0.52, "electron_masses_by_direction_mₑ": {"along b": 0.46, "at 5° from [10−1]": 0.48, "at 25° from the normal to the ab plane": 0.67}, "electron_density_of_states_mass_mₑ": 0.52, "effective_density_of_conduction_states_at_300_K_per_cm3": 9.4e+18, "conduction_bottom_at": "Γ", "distance_to_the_next_conduction_band_eV": 0.45, "hole_mass_mₑ": 1.0, "hole_masses_by_direction_mₑ": {"along b": 0.7, "at 3° from the normal to the ab plane": 1.1, "at 3° from a": 1.6}, "hole_density_of_states_mass_mₑ": 1.1, "effective_density_of_valence_states_at_300_K_per_cm3": 2.8e+19, "valence_top_at": "zone-boundary point k = (1, 0, 0)", "distance_to_the_next_valence_band_eV": 0.02}, "ground_state": {"method": "r²SCAN+rVV10", "program": "dft", "energy_above_hull_meV_per_atom": 2, "magnetic_order": "none"}, "notes_on_the_results": {"notes": ["With spin–orbit coupling the valence top is at Γ, so the holes' masses may differ from these."]}, "run_times": {"this_property": ["r²SCAN+rVV10 single point with band energies, 5 runs (10 atoms, 40 k-points): from 16 s (bands at 70 k-points) to 37 s (bands at 320 k-points) on 16 vCPUs (Intel Xeon), summing to 2.7 min.", "r²SCAN+rVV10 single point with band energies (10 atoms, 40 k-points, bands at 9 k-points): 29 s on 4 vCPUs (Intel Xeon).", "BoltzTraP2, band interpolation and Boltzmann transport (10 atoms, 4 bands, 599 irreducible k-points): 24 s on 4 vCPUs (AMD EPYC).", "Together these used 46 vCPU-minutes."]}}